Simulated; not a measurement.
{"material": "A free film of polar orthorhombic (Pca2₁) HfO2 with (001) faces, 6 layers of cations thick, in a 1×2 cell, at its crystal's own lattice, with 2 × (OH⁻ added on the polarisation's positive face and H⁺ added on its negative one) in the cell, doped with 1 × (2 La for Hf and 1 O vacancy) in the cell", "series": ["A free film of HfO2, 6 layers of cations thick, with 4 in each, at its crystal's own lattice, doped with 1 × (2 La for Hf and 1 O vacancy) in the cell. What changes is the phase and its face.", "A free film of polar orthorhombic (Pca2₁) HfO2 with (001) faces, 6 layers of cations thick, in a 1×2 cell, at its crystal's own lattice, with 2 × (OH⁻ added on the polarisation's positive face and H⁺ added on its negative one) in the cell, doped with 1 × (a dopant's neutral group) in the cell. What changes is the dopant.", "A free film of a compound in the phase polar orthorhombic (Pca2₁) with (001) faces, 6 layers of cations thick, in a 1×2 cell, at its crystal's own lattice, with 2 × (OH⁻ added on the polarisation's positive face and H⁺ added on its negative one) in the cell, doped with 1 × (2 La for the host's cation and 1 O vacancy) in the cell. What changes is the compound."], "method": "Plane-wave PAW DFT in VASP 6.6.1, with static nuclei and a 600 eV cutoff, on a neutral periodic film of Hf22La2O49H4 with 14 Å of vacuum and a dipole correction. It was cut from the crystal's r²SCAN+rVV10 structure (indexed on a cell of 5.225, 5.015 and 5.038 Å at 90.0°, 90.0° and 90.0°), with a face of 5.015 × 10.449 Å at 90.0°. Energies are on a 2×1 k-mesh that is shifted off Γ. Levels are on a 2×1 one with Γ, which can miss a band's edge, and so are HSE06's energies, as differences from r²SCAN+rVV10's. One-shot HSE06 is HSE06's energy and levels on r²SCAN+rVV10's orbitals, without self-consistency. There is no vibrational energy, substrate or electrode. The cell has 24 cation sites, 4 in each layer, so the dopants aren't dilute. At each depth the learned potential PET-MAD, with an electrostatic term of ours, searched their sites and surroundings, from the undoped film's r²SCAN+rVV10 structure. The dopants stay in the named layers of cations, or for an anion beside them, and anything that only balances their charge may lie about a layer further. The middle is only 2 layers under a face's, so it isn't the bulk. It is both central layers, which dopants may share, so the sign of the vacuum's step there can depend on which the search took. The faces' water and hydroxyls start as in the undoped film. Their protons may move, and their O may be replaced or taken, but they weren't otherwise searched again. A vacancy is the undoped film's site that ends empty, so one at an adsorbed water's or hydroxyl's place means that this has filled the vacancy in the lattice. r²SCAN+rVV10 relaxed the lowest few, with every atom free and steps from PET-MAD, and the other functionals' values are single points on the lowest that keeps the phase, or failing that the lowest. For the solution energy the undoped film takes up 2 cations of hexagonal La2O3 and gives off 2 cations of monoclinic HfO2. By our own mark, a doped film keeps its phase if the bonds of the half of its cations that lie furthest from the dopants are, as vectors, within 0.16 Å of the undoped film's on average.", "known_errors": ["r²SCAN+rVV10's segregation energies, against 4 estimated from annealed surfaces (Y in ZrO2 and Al2O3, Ca in MgO and Mg in Al2O3): 143% off on average (our mark is 50%), and 3 are too large in size; 4 of 4 have the right sign. This missed our marks. Their trends across dopants, and the solution energies, are unchecked.", "The crystals' ionisation energies in HSE06, one-shot or self-consistent, against 9 from photoemission on oxides and GaN: 7% off on average (our mark is 10%), and 3 are too large in size; the changes between them are 71% off (mark 50%), and 24 of 27 go the right way. This missed our marks.", "A search with twice the effort, from another seed, found a lower form, by over 0.05 eV a cell, in 3 of 35 of the dopants' depths that keep their phase. The largest gain was 1.05 eV a cell, or 70% of their mean solution energy.", "With hydrogen on the faces, the levels depend on which of several nearly tied arrangements is lowest. In 33 of our first 94 watered films with several forms, those within 0.1 eV of each other differed by over 0.5 eV in the vacuum's step, and by up to 1.9 eV, or 30% of an ionisation energy.", "In PBEsol, Quantum ESPRESSO's energies for each area differ from VASP's by 1.1% on average, in 82 of our bare films.", "On average over the 348 of our bare HfO2 films that had both, one-shot HSE06 differs from self-consistent HSE06 by 0.3% in the energy for each area, +0.05 eV (+0.6%) in the ionisation energy and +0.13 eV (+2.5%) in the gap.", "Another code, our DFT code, with its own PAW files, puts the polar, antipolar and tetragonal crystals' r²SCAN+rVV10 energies over the monoclinic's within 2.1 meV per cation of VASP's, and within 3.5%.", "A dopant's own empty level may be further off. One-shot gaps are wider than self-consistent ones by 10% in TiO2, 32% in CeO2, and within 5% of them in our other compounds that had both.", "A doped film often has several nearly tied forms, and which is lowest can change the vacuum's step by 1 eV, or as much as its whole size."], "doubts": ["Some of these results are doubtful; see the notes after them."], "thickness_at_the_crystal's_density_nm": 1.51, "the_polarisation's_positive_face": "bottom", "segregation_energy_eV_per_La": {"about": "The film's energy with the dopants there, over that with them in its middle.", "in the top layer": {"r²SCAN+rVV10": -1.071, "r²SCAN": -1.026, "PBEsol": -0.85, "LDA": -0.891, "one-shot HSE06": -0.961, "methods_agree_on_the_sign": "yes"}, "in the bottom layer": {"r²SCAN+rVV10": -1.038, "r²SCAN": -0.991, "PBEsol": -0.817, "LDA": -0.84, "one-shot HSE06": -0.89, "methods_agree_on_the_sign": "yes"}}, "about_the_edges": "Against the vacuum beside each face. The film's own edges are its last filled and first empty levels, wherever in the film they lie.", "the_undoped_film's_own_edges_eV": {"r²SCAN+rVV10": {"top": {"ionisation_energy": 5.83, "electron_affinity": 1.64}, "bottom": {"ionisation_energy": 6.91, "electron_affinity": 2.72}, "gap": 4.19}, "one-shot HSE06": {"top": {"ionisation_energy": 6.58, "electron_affinity": 1.32}, "bottom": {"ionisation_energy": 7.66, "electron_affinity": 2.4}, "gap": 5.26}}, "about_the_sites": "Coordinations are Hoppe's effective ones, with their weighted bond lengths, and charges are Bader's. A vacancy's place is the undoped film's O site that is left over when the others are paired with the doped film's anions. Those often move so that two or more sites share the vacancy, and another of them, a few Å away, could then as well have been given.", "with_the_dopants": {"in the top layer": {"search": "PET-MAD relaxed 1411 starts, of which 1 left the phase, and r²SCAN+rVV10 relaxed 3. Of PET-MAD's starts, 21 came from the forms that like dopants or hosts take. The others ended +0.00 and +0.08 eV from this one.", "r²SCAN+rVV10_change_in_the_bonds_far_from_them_A": 0.02, "that_change_in_each_layer_from_the_top_A": [0.96, 0.45, 0.17, 0.04, 0.02, 0.01], "solution_energy_eV_per_La": {"r²SCAN+rVV10": -0.883, "r²SCAN": -0.871, "PBEsol": -0.792, "LDA": -0.874, "one-shot HSE06": -0.887, "methods_agree_on_the_sign": "yes"}, "change_from_the_undoped_film_in_the_top's_vacuum_over_the_bottom's_eV": {"r²SCAN+rVV10": -0.43, "r²SCAN": -0.43, "PBEsol": -0.41, "LDA": -0.43}, "the_film's_own_edges_eV": {"r²SCAN+rVV10": {"top": {"ionisation_energy": 5.17, "electron_affinity": 0.9}, "bottom": {"ionisation_energy": 6.68, "electron_affinity": 2.41}, "gap": 4.26}, "one-shot HSE06": {"top": {"ionisation_energy": 5.91, "electron_affinity": 0.82}, "bottom": {"ionisation_energy": 7.42, "electron_affinity": 2.33}, "gap": 5.09}}, "r²SCAN+rVV10_sites": [{"what": "La", "depth_under_the_top_layer_A": -0.45, "coordination": 5.0, "bond_A": 2.384, "bader_charge_e": 2.16}, {"what": "La", "depth_under_the_top_layer_A": -0.24, "distances_to_those_before_A": [5.05], "coordination": 5.5, "bond_A": 2.398, "bader_charge_e": 2.2}, {"what": "O vacancy", "depth_under_the_top_layer_A": -1.09, "distances_to_those_before_A": [1.84, 3.91]}]}, "in the middle": {"search": "PET-MAD relaxed 868 starts, of which 352 left the phase, and r²SCAN+rVV10 relaxed 3. Of PET-MAD's starts, 16 came from the forms that like dopants or hosts take. The others ended -0.26 (out of the phase) and +0.00 eV from this one.", "r²SCAN+rVV10_change_in_the_bonds_far_from_them_A": 0.16, "that_change_in_each_layer_from_the_top_A": [0.5, 0.54, 0.45, 0.21, 0.06, 0.04], "solution_energy_eV_per_La": {"r²SCAN+rVV10": 0.188, "r²SCAN": 0.155, "PBEsol": 0.058, "LDA": 0.017, "one-shot HSE06": 0.074, "methods_agree_on_the_sign": "too close to tell"}, "change_from_the_undoped_film_in_the_top's_vacuum_over_the_bottom's_eV": {"r²SCAN+rVV10": 1.55, "r²SCAN": 1.56, "PBEsol": 1.46, "LDA": 1.47}, "the_film's_own_edges_eV": {"r²SCAN+rVV10": {"top": {"ionisation_energy": 7.04, "electron_affinity": 2.84}, "bottom": {"ionisation_energy": 6.56, "electron_affinity": 2.36}, "gap": 4.2}, "one-shot HSE06": {"top": {"ionisation_energy": 7.8, "electron_affinity": 2.45}, "bottom": {"ionisation_energy": 7.32, "electron_affinity": 1.97}, "gap": 5.35}}, "r²SCAN+rVV10_sites": [{"what": "La", "depth_under_the_top_layer_A": 5.24, "coordination": 6.0, "bond_A": 2.373, "bader_charge_e": 2.12}, {"what": "La", "depth_under_the_top_layer_A": 4.96, "distances_to_those_before_A": [3.55], "coordination": 6.0, "bond_A": 2.373, "bader_charge_e": 2.13}, {"what": "O vacancy", "depth_under_the_top_layer_A": 3.51, "distances_to_those_before_A": [3.16, 1.79]}]}, "in the bottom layer": {"search": "PET-MAD relaxed 1223 starts, of which 0 left the phase, and r²SCAN+rVV10 relaxed 3. Of PET-MAD's starts, 15 came from the forms that like dopants or hosts take. The others ended +0.00 and +0.01 eV from this one.", "r²SCAN+rVV10_change_in_the_bonds_far_from_them_A": 0.02, "that_change_in_each_layer_from_the_top_A": [0.01, 0.02, 0.03, 0.08, 0.27, 0.88], "solution_energy_eV_per_La": {"r²SCAN+rVV10": -0.85, "r²SCAN": -0.837, "PBEsol": -0.759, "LDA": -0.823, "one-shot HSE06": -0.816, "methods_agree_on_the_sign": "yes"}, "change_from_the_undoped_film_in_the_top's_vacuum_over_the_bottom's_eV": {"r²SCAN+rVV10": 0.35, "r²SCAN": 0.35, "PBEsol": 0.33, "LDA": 0.36}, "the_film's_own_edges_eV": {"r²SCAN+rVV10": {"top": {"ionisation_energy": 5.37, "electron_affinity": 1.65}, "bottom": {"ionisation_energy": 6.1, "electron_affinity": 2.38}, "gap": 3.72}, "one-shot HSE06": {"top": {"ionisation_energy": 6.11, "electron_affinity": 1.32}, "bottom": {"ionisation_energy": 6.85, "electron_affinity": 2.06}, "gap": 4.79}}, "r²SCAN+rVV10_sites": [{"what": "La", "depth_under_the_top_layer_A": 12.92, "coordination": 6.6, "bond_A": 2.478, "bader_charge_e": 2.18}, {"what": "La", "depth_under_the_top_layer_A": 12.75, "distances_to_those_before_A": [3.67], "coordination": 5.6, "bond_A": 2.436, "bader_charge_e": 2.16}, {"what": "O vacancy", "depth_under_the_top_layer_A": 13.87, "distances_to_those_before_A": [2.2, 2.24]}]}}, "r²SCAN+rVV10_structure_with_the_dopants_in_the_top_layer": {"cell_A": [[5.015, 0.0, 0.0], [0.0, 10.449, 0.0], [0.0, 0.0, 30.5]], "fractional_positions": {"H": "0.8188 0.6273 0.7705; 0.6445 0.9676 0.7700; 0.6469 0.4603 0.2421; 0.2587 0.1892 0.2295", "O": "0.5494 0.4497 0.7429; 0.8728 0.6613 0.7425; 0.5818 0.9433 0.7414; 0.8920 0.1775 0.7218; 0.1208 0.9285 0.6810; 0.0985 0.4189 0.6772; 0.0078 0.6588 0.6599; 0.4758 0.1266 0.6589; 0.5081 0.6154 0.6580; 0.5826 0.3733 0.6563; 0.5808 0.8697 0.6552; 0.9360 0.0846 0.6223; 0.0544 0.3236 0.5929; 0.0641 0.8353 0.5907; 0.9316 0.5699 0.5849; 0.4482 0.6425 0.5743; 0.4494 0.1323 0.5736; 0.5093 0.3926 0.5732; 0.5410 0.8888 0.5717; 0.8869 0.1883 0.5154; 0.0440 0.9406 0.5090; 0.0415 0.4375 0.5087; 0.9006 0.6927 0.5078; 0.5107 0.3723 0.4909; 0.4174 0.1230 0.4899; 0.4285 0.6243 0.4897; 0.5071 0.8729 0.4880; 0.0433 0.3164 0.4310; 0.8786 0.0664 0.4305; 0.8833 0.5653 0.4277; 0.0553 0.8146 0.4270; 0.5029 0.3857 0.4089; 0.4173 0.1338 0.4082; 0.4236 0.6355 0.4053; 0.5203 0.8845 0.4044; 0.8570 0.2046 0.3534; 0.0518 0.9437 0.3512; 0.0395 0.4473 0.3492; 0.8940 0.6929 0.3490; 0.3911 0.1321 0.3271; 0.4930 0.3744 0.3269; 0.5100 0.8806 0.3191; 0.4286 0.6264 0.3184; 0.8273 0.0620 0.2834; 0.0149 0.3117 0.2713; 0.0772 0.8270 0.2672; 0.8856 0.5766 0.2639; 0.4950 0.4011 0.2437; 0.3834 0.1284 0.2419", "La": "0.3401 0.2709 0.7175; 0.3033 0.7533 0.7104", "Hf": "0.7728 0.5140 0.6946; 0.7879 0.0269 0.6880; 0.2902 0.9823 0.6197; 0.2464 0.4973 0.6194; 0.7440 0.7329 0.6133; 0.7031 0.2470 0.6119; 0.2360 0.2748 0.5331; 0.2424 0.7724 0.5321; 0.7026 0.5230 0.5308; 0.6878 0.0158 0.5268; 0.2295 0.4886 0.4501; 0.6925 0.2372 0.4494; 0.7085 0.7370 0.4475; 0.2289 0.9860 0.4471; 0.2189 0.2717 0.3694; 0.6798 0.5172 0.3666; 0.2572 0.7751 0.3646; 0.6935 0.0287 0.3637; 0.7623 0.7395 0.2907; 0.1915 0.0008 0.2873; 0.1938 0.4734 0.2861; 0.6595 0.2386 0.2844"}}, "notes_on_the_results": {"doubts": ["With the host's own atoms put back, the film with the dopants in the top layer relaxes in PET-MAD to 1.07 eV over the undoped film, so its values probably include a lasting rearrangement of the host or its protons.", "The film with the dopants in the middle is only metastable. Another, in which the bonds far from them change by 0.39 Å, lies 0.26 eV a cell lower in r²SCAN+rVV10. No barrier towards the lower film was calculated, so this one may only rest on a shoulder on the way there.", "With the dopants in the middle, the bonds of a face's layer change by 0.50 Å, though the film passes our mark, so the values that count from it include that rearrangement.", "The undoped film may have such a lower form too, whether or not its own record has found one, so this doesn't show that the dopants cause it."]}, "run_times": ["a crystal's r²SCAN+rVV10 relaxation in VASP, with steps from PET-MAD, 2 runs (5 to 12 atoms): 430 to 461 s each on 8 vCPUs (AMD EPYC).", "a search of the faces with the learned potential PET-MAD, 4 runs (36 to 78 atoms): 380 to 760 s each on 16 vCPUs (AMD EPYC, Intel Xeon).", "a film's r²SCAN+rVV10 relaxation in VASP, with steps from PET-MAD, 19 runs (77 to 78 atoms): 866 to 2,926 s each on 16 vCPUs (AMD EPYC, Intel Xeon).", "a search of the dopants' sites with the learned potential PET-MAD, 16 runs (77 atoms): 419 to 1,035 s each on 32 vCPUs (AMD EPYC, Intel Xeon).", "a search of the dopants' sites with the learned potential PET-MAD, 11 runs (77 atoms): 62 to 133 s each on 8 vCPUs (AMD EPYC, Intel Xeon).", "a film's single points in VASP, in r²SCAN+rVV10, r²SCAN, PBEsol and the LDA, with Bader's charges by critic2, 4 runs (77 to 78 atoms): 1,553 to 2,356 s each on 16 vCPUs (AMD EPYC, Intel Xeon).", "a film's one-shot HSE06 single point in VASP, after one in r²SCAN+rVV10, 4 runs (77 to 78 atoms): 570 to 1,080 s each on 32 vCPUs (AMD EPYC, Intel Xeon).", "a crystal's single points in VASP, in r²SCAN+rVV10, r²SCAN, PBEsol and the LDA, with Bader's charges by critic2, 2 runs (5 to 24 atoms): 186 to 327 s each on 8 vCPUs (AMD EPYC).", "a crystal's one-shot HSE06 single point in VASP, after one in r²SCAN+rVV10, 3 runs (5 to 24 atoms): 135 to 200 s each on 8 vCPUs (AMD EPYC).", "a crystal's r²SCAN+rVV10 relaxation in VASP, with steps from PET-MAD (12 atoms): 473 s on 16 vCPUs (AMD EPYC).", "a crystal's single points in VASP, in r²SCAN+rVV10, r²SCAN, PBEsol and the LDA, with Bader's charges by critic2 (12 atoms): 176 s on 16 vCPUs (AMD EPYC)."]}